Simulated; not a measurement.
{"formula": "V4MoRh5", "space_group": "P4/mmm", "property": "magnetic ground state among collinear orders", "method": {"name": "r²SCAN", "program": "dft", "known_error": "On metals of V to Ni other than oxides and halides in our tests, it told rightly whether a magnet has a net moment or is an antiferromagnet in 82 of 96, made strong magnets' net moments 14% too large on average, and gave moments to 13 of 22 that have no magnetic order. Its competing phases and elements may have used any of our builds. Put on one zero, their energies agreed within 0.13 meV per atom in nine of ten, but about one magnetic run in fifty ended in another state."}, "notes": ["The moments are spins alone, and a site's is that within a sphere whose radius is about 0.4 of its atom's shortest bond.", "A label such as V1 counts that element's sites, in the structure's order.", "Plain r²SCAN's moments in the antiferromagnetic metals that we tested were about right where the measured ones are large, but 1 to 2 μB too high where those are about 2 μB or less. Plain r²SCAN also gives moments, small or large, to many metals that have no magnetic order."], "caution": "Some of these results are doubtful; see the notes after them.", "values": {"magnetic_order": "antiferromagnetic", "kind_of_order_is_decided_in_this_method": true, "net_moment_μB_per_formula_unit": 0.0, "site_moments_μB": {"V1": [0.82, -0.82], "V2": [0.9, -0.9]}, "list_of_orders": [{"order": "the ground state's order (spins opposed in half of the V1–V1 pairs at 2.72 Å, all of the V2–V2 pairs at 3.62 Å and none of the V1–V1 pairs at 7.53 Å)", "energy_meV_per_magnetic_atom": -18.6}, {"order": "spins opposed in 1/4 of the V1–V1 pairs at 2.72 Å, all of the V2–V2 pairs at 3.62 Å and none of the V1–V1 pairs at 7.53 Å (0.6 μB on V)", "energy_meV_per_magnetic_atom": -9.5}, {"order": "spins opposed in none of the V1–V1 pairs at 2.72 Å, all of the V2–V2 pairs at 3.62 Å and none of the V1–V1 pairs at 7.53 Å (0.2 μB on V)", "energy_meV_per_magnetic_atom": -1.1}, {"order": "no moments", "energy_meV_per_magnetic_atom": 0}]}, "structure": {"cell": {"a": 2.734, "c": 18.359}, "sites": [["V", "2g", 0, 0, 0.2043], ["V", "2g", 0, 0, 0.4015], ["Mo", "1a", 0, 0, 0], ["Rh", "1d", 0.5, 0.5, 0.5], ["Rh", "2h", 0.5, 0.5, 0.1064], ["Rh", "2h", 0.5, 0.5, 0.3034]], "relaxed_in": "r²SCAN", "starting_structure": "a calculated one from the Alexandria database"}, "ground_state": {"method": "r²SCAN", "program": "dft", "energy_above_hull_meV_per_atom": 30}, "notes_on_the_results": {"notes": ["By their coarse meshes of k-points, the list's energies can be several meV off.", "Spins are opposed in half of the V1–V1 pairs at 2.73 Å and in half of the V2–V2 pairs at 2.73 Å. Only some starts reach its moments, and DFT often gives such a metal moments that the real one lacks, so this one's may not be real.", "This is the lowest state found from 17 collinear starts. The list's distances and energies, per V, are from rougher runs with fewer k-points, on the structure relaxed from parallel spins. With the two compared states relaxed and with the full k-points, this state lies 22 meV per V below the state without moments. The list leaves out further states, from −0.9 up.", "In its magnetic order, a distortion strains the crystal by up to 0.3% and shifts atoms by up to 0.02 Å, which is averaged out in the structure that is given."]}}